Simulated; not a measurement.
{"formula": "La2RhAu", "space_group": "Amm2", "property": "optical response and colour of a metal", "method": {"name": "r²SCAN", "program": "dft", "known_error": "In our tests on 21 metals, its reflectance near 633 nm missed the measured one by 4 percentage points in the median, but by 19 to 28 in copper, TiN and AuAl₂, and in an earlier test by 38 in VN."}, "notes": ["The spectrum is that of independent particles, without local fields or spin–orbit coupling. The free electrons' damping isn't calculated, but taken as 0.1 eV. The transitions between bands are smeared by 0.1 eV, and their lifetimes, which would smooth peaks and dips, are left out.", "A reflectance is a flat surface's at normal incidence, and the colour is that of its mirror reflection in daylight. They and ε are means over polarisations. The film is free-standing and has that mean ε, and the sunlight is AM1.5G. The sphere is far smaller than the wavelength, and a value for a range is a mean over photon energy.", "r²SCAN puts the filled d bands of Au too high, so any transitions from them begin too low, in a true metal by some tenths of an eV. r²SCAN misplaces the f levels of La, so the transitions from or to them are unreliable.", "The lowest plasmon is taken as the first energy at which ε₁ rises through zero with an ε₂ under 2, or under 5 if that zero is sharp. The strongest peak of energy loss can lie far higher. Over 8 eV ε₁ often grazes zero, so the plasmon can be many eV wide, and another zero could have counted. Its energy hasn't been tested against measurement."], "structure": {"cell": {"a": 4.601, "b": 4.133, "c": 10.831}, "sites": [["La", "2a", 0, 0, 0], ["La", "2b", 0.5, 0, 0.2857], ["Rh", "2a", 0, 0, 0.7584], ["Au", "2b", 0.5, 0, 0.5718]], "relaxed_in": "r²SCAN", "starting_structure": "a calculated one from the Alexandria database"}, "values": {"unscreened_plasma_energy_of_free_electrons_eV": 4.09, "least_unscreened_plasma_energy_over_polarisations_eV": 3.47, "polarisation_of_plasmon_and_onset": "along a", "lowest_plasmon_eV": 11.29, "interband_onset_eV": null, "reflectance_percent": {"450 nm": 49, "550 nm": 52, "633 nm": 54, "650 nm": 56}, "permittivity_at_633_nm": {"ε1": -3.0, "ε2": 18}, "interband_ε2": {"0.5 eV": 74, "0.75 eV": 39, "1 eV": 27, "1.25 eV": 20, "1.5 eV": 20, "2 eV": 17, "3 eV": 12, "5 eV": 6.9}, "plasmonic_quality_−ε1/ε2_at_633_nm": 0.16, "colour_CIELAB": {"L*": 77, "a*": 2, "b*": 3, "C*": 3}, "sunlight_absorbed_by_an_opaque_piece_percent": 43, "daylight_through_a_10_nm_film_percent": 28, "width_of_hyperbolic_range_eV": 0.0, "absorption_of_a_small_sphere_in_water_um2_per_um3": {"400 to 700 nm": 18, "700 to 1350 nm": 6.3}, "mean_interband_ε2_from_800_to_2500_nm": 32}, "ground_state": {"method": "r²SCAN", "program": "dft", "energy_above_hull_meV_per_atom": 15, "magnetic_order": "none"}, "notes_on_the_results": {"notes": ["The free electrons' plasma energy is 4.09 eV (4.4 along a, 4.4 along b and 3.5 along c). The plasmon is given for light polarised along a, where the crystal conducts best. That polarisation's ε₁ first rises through zero at 1.96 eV, but with an ε₂ of 12 that is too damped to count as a plasmon. The lowest zero that is sharp, or has little loss, is the plasmon at 11.29 eV.", "Up to 8 eV, the mean ε₂ of the transitions between bands has local peaks of 75 at 0.5 eV and 24 at 1.7 eV. For light polarised along a, the ε₂ of the transitions between bands is already over 1 at 0.3 eV, the lowest energy that is looked at, so no onset is given. A clear window, in which it stays under 1 just above the plasmon, is looked for only where the plasmon lies under 5 eV.", "At 633 nm, by axis, ε is 0.03 + 12i along a, −4.9 + 19i along b and −4.0 + 23i along c. Depending on the polarisation, it reflects 46% along a, 58% along b and 59% along c, a contrast of 13 points.", "The absorption of a small sphere of it in water has no strong, clear peak between 0.5 and 5 eV, but rises to 69 μm² per μm³ by 5 eV. The sphere's plasmon needs ε₁ near −3.5 and a small ε₂.", "From 4.17 eV to 5.17 eV, ε₁ is negative for one polarisation and positive for another, and that is the widest of several such stretches. But to count as hyperbolic it has to be larger in size than ε₂ in both, and no such range is 0.05 eV wide. Within that stretch it comes nearest at 4.42 eV, where ε is −0.84 + 7.7i along a, 1.5 + 5.8i along b and −2.0 + 7.5i along c.", "The remaining notes are on the crystal's structure and ground state.", "Another structure of this formula, one from Alexandria in space group P2_1/m, lies 10 meV per atom below the crystal."]}, "run_times": {"this_property": ["r²SCAN single point with independent-particle optics (4 atoms, 576 k-points, 59 empty bands): 7.5 min on 4 vCPUs (AMD EPYC)."]}}